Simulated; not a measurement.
{"formula": "Ag2HfF6", "space_group": "P-62m", "property": "band gap under pressure", "method": {"name": "r²SCAN, from cells of slightly less and more volume with the shape and atoms relaxed, at 0 K", "program": "dft", "known_error": "In our tests of r²SCAN on nine mostly stiff crystals without moments, the gap's dE/d ln V was on average 1.0 eV from the measured one and its dE/dP 7 meV per GPa, though a soft crystal's error per GPa can be many times that."}, "notes": ["The slopes leave out spin–orbit coupling, which can change them.", "The remaining notes are on the crystal's structure and ground state.", "r²SCAN puts Cu's and Ag's filled d levels too high, so such a compound's gap is typically 1 to 2 eV too narrow, and can close.", "With spin–orbit coupling a gap in r²SCAN is usually too narrow, so it needn't be nearer the real one than the gap without."], "caution": "The crystal's structure or ground state is in some doubt; see the notes after the results.", "structure": {"cell": {"a": 6.143, "c": 3.411}, "sites": [["Ag", "2c", "1/3", "2/3", 0], ["Hf", "1b", 0, 0, 0.5], ["F", "3f", 0.2279, 0, 0], ["F", "3g", 0.664, 0, 0.5]], "relaxed_in": "r²SCAN", "starting_structure": "a calculated one, made by putting other elements into a structure from the Materials Project or the Crystallography Open Database and relaxing it with the learned potential PET-OMat"}, "values": {"gap_slope_with_pressure_meV_per_GPa": 17.3, "gap_slope_with_log_volume_eV": -1.55, "least_direct_gap_slope_with_log_volume_eV": -1.78, "hydrostatic_bulk_modulus_GPa": 89.4}, "ground_state": {"method": "r²SCAN", "program": "dft", "energy_above_hull_meV_per_atom": 15, "band_gap_eV": 3.02, "band_gap_with_spin_orbit_eV": 2.81, "magnetic_order": "none"}, "notes_on_the_results": {"notes": ["With 2% less and more volume (steps of 0.02 in ln V), and the shape and atoms relaxed, the pressure changes by +1.89 and −1.69 GPa, which is a bulk modulus of 89.4 GPa. Each 1% of volume changes a by 0.33% and c by 0.35%.", "The r²SCAN gap changes by +32 meV when squeezed and by −29 meV when stretched, so dE/d ln V is −1.55 eV and dE/dP is 17.3 meV per GPa.", "The least direct gap changes by +37 meV when squeezed and by −34 meV when stretched, so its dE/d ln V is −1.78 eV and its dE/dP is 19.9 meV per GPa.", "The remaining notes are on the crystal's structure and ground state.", "The crystal lies 15 meV per atom above another structure of this formula, one built by analogy with a form of K₂HfF₆, in space group C2/c."]}, "run_times": {"this_property": ["r²SCAN relaxation in a fixed cell, 5 runs (9 atoms, 396 k-points): from 13 s (1 step) to 24 s (4 steps) on 4 vCPUs (AMD EPYC), summing to 96 s.", "r²SCAN single point with band energies, 3 runs (9 atoms, 112 k-points, bands at 50 k-points): 11 to 12 s each on 4 vCPUs (AMD EPYC), summing to 35 s.", "Together these used 8.7 vCPU-minutes."]}}